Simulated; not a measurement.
{"series": "Ions by the loss of Et from MH2Et2, in the gas", "what_changes": "the central atom, M", "about": "These values are gathered from the members' own records, and the series may have further members that aren't given here. A pair of members is compared in the methods that have both. The methods disagree on it if two put it in opposite orders, each by more than any stated margin, and it's otherwise too close to tell if one is within that margin. Signs are counted likewise. A percentage is null where the mean size is within the margin. Agreement between methods doesn't show that they're right.", "quantities": [{"quantity": "the threshold at 0 K of dissociative attachment, with the electron on what is lost, in eV", "methods_and_checks": ["A threshold is the least energy that an electron has to bring for the parts at rest, with no barrier or resonance calculated, and a negative one means that the step gives out energy. Single points in PySCF, in a triple-zeta basis with diffuse functions (quadruple zeta for CCSD(T)), on ωB97X-D3(BJ) structures, with a shared spin–orbit shift and, unless the value is vertical, zero-point energy. A member may never have been made. Each ion has the lowest form that any start reached. Other isomers weren't searched for, and may lie lower. Thresholds of attachment aren't checked against measurements."], "members": [{"member": "e⁻ + SiH2Et2 → SiH2Et + C2H5⁻", "ωB97M-V": 3.93, "PBE0-D3(BJ)": 3.86, "r²SCAN-D4": 3.73, "B2GP-PLYP-D3(BJ)": 3.9, "CCSD(T)": 3.87}, {"member": "e⁻ + GeH2Et2 → GeH2Et + C2H5⁻", "ωB97M-V": 3.41, "PBE0-D3(BJ)": 3.46, "r²SCAN-D4": 3.34, "B2GP-PLYP-D3(BJ)": 3.51, "CCSD(T)": 3.47}, {"member": "e⁻ + SnH2Et2 → SnH2Et + C2H5⁻", "ωB97M-V": 2.97, "PBE0-D3(BJ)": 3.01, "r²SCAN-D4": 2.87, "B2GP-PLYP-D3(BJ)": 3.05, "CCSD(T)": 3.01}], "agreement": {"margin": 0.05, "all methods": {"on_each_member's_sign": {"agree": 3, "disagree": 0}, "on_each_pair's_order": {"agree": 3, "disagree": 0}}, "PBE0-D3(BJ) against ωB97M-V": {"on_each_member's_sign": {"agree": 3, "disagree": 0}, "on_each_pair's_order": {"agree": 3, "disagree": 0}, "mean_difference": 0.00667, "mean_absolute_difference_as_percent_of_the_mean_size": 1.6, "mean_absolute_difference_in_changes_between_members_as_percent_of_their_mean_size": 12.5}, "r²SCAN-D4 against ωB97M-V": {"on_each_member's_sign": {"agree": 3, "disagree": 0}, "on_each_pair's_order": {"agree": 3, "disagree": 0}, "mean_difference": -0.123, "mean_absolute_difference_as_percent_of_the_mean_size": 3.6, "mean_absolute_difference_in_changes_between_members_as_percent_of_their_mean_size": 13.5}, "B2GP-PLYP-D3(BJ) against ωB97M-V": {"on_each_member's_sign": {"agree": 3, "disagree": 0}, "on_each_pair's_order": {"agree": 3, "disagree": 0}, "mean_difference": 0.05, "mean_absolute_difference_as_percent_of_the_mean_size": 2.0, "mean_absolute_difference_in_changes_between_members_as_percent_of_their_mean_size": 13.5}, "CCSD(T) against ωB97M-V": {"on_each_member's_sign": {"agree": 3, "disagree": 0}, "on_each_pair's_order": {"agree": 3, "disagree": 0}, "mean_difference": 0.0133, "mean_absolute_difference_as_percent_of_the_mean_size": 1.6, "mean_absolute_difference_in_changes_between_members_as_percent_of_their_mean_size": 12.5}}}, {"quantity": "the threshold at 0 K of dissociative ionisation, in eV", "methods_and_checks": ["A threshold is the least energy that an electron has to bring for the parts at rest, with no barrier or resonance calculated, and a negative one means that the step gives out energy. Single points in PySCF, in a triple-zeta basis with diffuse functions (quadruple zeta for CCSD(T)), on ωB97X-D3(BJ) structures, with a shared spin–orbit shift and, unless the value is vertical, zero-point energy. A member may never have been made. Each ion has the lowest form that any start reached. Other isomers weren't searched for, and may lie lower. The check that follows covers only the members that are marked as within it. On 16 measured thresholds of dissociative ionisation (of halomethanes, three hydrides and three carbonyls), ωB97M-V is off by a mean of 0.25 eV (2.1%), which passes the limit of 3% that was set beforehand, as do its trends."], "members": [{"member": "e⁻ + SiH2Et2 → SiH2Et⁺ + C2H5 + 2 e⁻", "ωB97M-V": 10.62, "PBE0-D3(BJ)": 10.57, "r²SCAN-D4": 10.46, "B2GP-PLYP-D3(BJ)": 10.61, "CCSD(T)": 10.73}, {"member": "e⁻ + GeH2Et2 → GeH2Et⁺ + C2H5 + 2 e⁻", "ωB97M-V": 10.29, "PBE0-D3(BJ)": 10.26, "r²SCAN-D4": 10.21, "B2GP-PLYP-D3(BJ)": 10.29, "CCSD(T)": 10.45}, {"member": "e⁻ + SnH2Et2 → SnH2Et⁺ + C2H5 + 2 e⁻", "ωB97M-V": 9.7, "PBE0-D3(BJ)": 9.61, "r²SCAN-D4": 9.54, "B2GP-PLYP-D3(BJ)": 9.66, "CCSD(T)": 9.81}], "agreement": {"margin": 0.05, "all methods": {"on_each_member's_sign": {"agree": 3, "disagree": 0}, "on_each_pair's_order": {"agree": 3, "disagree": 0}}, "PBE0-D3(BJ) against ωB97M-V": {"on_each_member's_sign": {"agree": 3, "disagree": 0}, "on_each_pair's_order": {"agree": 3, "disagree": 0}, "mean_difference": -0.0567, "mean_absolute_difference_as_percent_of_the_mean_size": 0.6, "mean_absolute_difference_in_changes_between_members_as_percent_of_their_mean_size": 6.5}, "r²SCAN-D4 against ωB97M-V": {"on_each_member's_sign": {"agree": 3, "disagree": 0}, "on_each_pair's_order": {"agree": 3, "disagree": 0}, "mean_difference": -0.133, "mean_absolute_difference_as_percent_of_the_mean_size": 1.3, "mean_absolute_difference_in_changes_between_members_as_percent_of_their_mean_size": 8.7}, "B2GP-PLYP-D3(BJ) against ωB97M-V": {"on_each_member's_sign": {"agree": 3, "disagree": 0}, "on_each_pair's_order": {"agree": 3, "disagree": 0}, "mean_difference": -0.0167, "mean_absolute_difference_as_percent_of_the_mean_size": 0.2, "mean_absolute_difference_in_changes_between_members_as_percent_of_their_mean_size": 4.3}, "CCSD(T) against ωB97M-V": {"on_each_member's_sign": {"agree": 3, "disagree": 0}, "on_each_pair's_order": {"agree": 3, "disagree": 0}, "mean_difference": 0.127, "mean_absolute_difference_as_percent_of_the_mean_size": 1.2, "mean_absolute_difference_in_changes_between_members_as_percent_of_their_mean_size": 5.4}}}, {"quantity": "the threshold at 0 K of dissociative attachment, with the electron on what remains, in eV", "methods_and_checks": ["A threshold is the least energy that an electron has to bring for the parts at rest, with no barrier or resonance calculated, and a negative one means that the step gives out energy. Single points in PySCF, in a triple-zeta basis with diffuse functions (quadruple zeta for CCSD(T)), on ωB97X-D3(BJ) structures, with a shared spin–orbit shift and, unless the value is vertical, zero-point energy. A member may never have been made. Each ion has the lowest form that any start reached. Other isomers weren't searched for, and may lie lower. Thresholds of attachment aren't checked against measurements."], "members": [{"member": "e⁻ + SiH2Et2 → SiH2Et⁻ + C2H5", "ωB97M-V": 2.42, "PBE0-D3(BJ)": 2.37, "r²SCAN-D4": 2.22, "B2GP-PLYP-D3(BJ)": 2.48, "CCSD(T)": 2.42}, {"member": "e⁻ + GeH2Et2 → GeH2Et⁻ + C2H5", "ωB97M-V": 1.69, "PBE0-D3(BJ)": 1.68, "r²SCAN-D4": 1.49, "B2GP-PLYP-D3(BJ)": 1.78, "CCSD(T)": 1.77}, {"member": "e⁻ + SnH2Et2 → SnH2Et⁻ + C2H5", "ωB97M-V": 0.98, "PBE0-D3(BJ)": 0.94, "r²SCAN-D4": 0.72, "B2GP-PLYP-D3(BJ)": 0.99, "CCSD(T)": 1.0}], "agreement": {"margin": 0.05, "all methods": {"on_each_member's_sign": {"agree": 3, "disagree": 0}, "on_each_pair's_order": {"agree": 3, "disagree": 0}}, "PBE0-D3(BJ) against ωB97M-V": {"on_each_member's_sign": {"agree": 3, "disagree": 0}, "on_each_pair's_order": {"agree": 3, "disagree": 0}, "mean_difference": -0.0333, "mean_absolute_difference_as_percent_of_the_mean_size": 2.0, "mean_absolute_difference_in_changes_between_members_as_percent_of_their_mean_size": 2.8}, "r²SCAN-D4 against ωB97M-V": {"on_each_member's_sign": {"agree": 3, "disagree": 0}, "on_each_pair's_order": {"agree": 3, "disagree": 0}, "mean_difference": -0.22, "mean_absolute_difference_as_percent_of_the_mean_size": 13.0, "mean_absolute_difference_in_changes_between_members_as_percent_of_their_mean_size": 4.2}, "B2GP-PLYP-D3(BJ) against ωB97M-V": {"on_each_member's_sign": {"agree": 3, "disagree": 0}, "on_each_pair's_order": {"agree": 3, "disagree": 0}, "mean_difference": 0.0533, "mean_absolute_difference_as_percent_of_the_mean_size": 3.1, "mean_absolute_difference_in_changes_between_members_as_percent_of_their_mean_size": 5.6}, "CCSD(T) against ωB97M-V": {"on_each_member's_sign": {"agree": 3, "disagree": 0}, "on_each_pair's_order": {"agree": 3, "disagree": 0}, "mean_difference": 0.0333, "mean_absolute_difference_as_percent_of_the_mean_size": 2.0, "mean_absolute_difference_in_changes_between_members_as_percent_of_their_mean_size": 5.6}}}]}